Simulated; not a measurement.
{"formula": "Hf2As", "space_group": "Pnnm", "property": "electric field gradients and quadrupole couplings", "method": {"name": "r²SCAN", "program": "dft", "known_error": "In our tests on 74 crystals, 83 quadrupole couplings of various elements lay typically 10% from the measured ones, and within 25% four times in five, though small ones can be far off."}, "notes": ["The gradients are for atoms at rest. Vzz is the tensor's principal value of largest size. A coupling is the size of eQVzz/h, for the isotope's tabulated quadrupole moment Q (Stone, IAEA, INDC(NDS)-0833, 2021). A site's number counts its element's sites in the structure's order.", "Spin–orbit coupling is left out, which can move the gradients at and beside Hf. In our tests it moved some heavy elements' by next to nothing, and Bi's in Bi₂Se₃ by over half."], "caution": "Some of these results are doubtful; see the notes after them.", "values": {"sites": {"Hf1": {"Vzz_1e21_V_per_m2": 11.2, "asymmetry": 0.33, "isotope": "177Hf", "quadrupole_coupling_size_MHz": 913, "highest_NQR_line_MHz": 194}, "Hf2": {"Vzz_1e21_V_per_m2": -16.2, "asymmetry": 0.13, "isotope": "177Hf", "quadrupole_coupling_size_MHz": 1323, "highest_NQR_line_MHz": 283}, "Hf3": {"Vzz_1e21_V_per_m2": 11.7, "asymmetry": 0.88, "isotope": "177Hf", "quadrupole_coupling_size_MHz": 954, "highest_NQR_line_MHz": 187}, "Hf4": {"Vzz_1e21_V_per_m2": 4.85, "asymmetry": 0.53, "isotope": "177Hf", "quadrupole_coupling_size_MHz": 395, "highest_NQR_line_MHz": 82.3}, "Hf5": {"Vzz_1e21_V_per_m2": 14.6, "asymmetry": 0.62, "isotope": "177Hf", "quadrupole_coupling_size_MHz": 1189, "highest_NQR_line_MHz": 244}, "Hf6": {"Vzz_1e21_V_per_m2": 5.54, "asymmetry": 0.28, "isotope": "177Hf", "quadrupole_coupling_size_MHz": 452, "highest_NQR_line_MHz": 96.0}, "As1": {"Vzz_1e21_V_per_m2": 2.08, "asymmetry": 0.89, "Vzz_axis": "along b (towards a neighbouring Hf)", "isotope": "75As", "quadrupole_coupling_size_MHz": 15.6, "highest_NQR_line_MHz": 8.79}, "As2": {"Vzz_1e21_V_per_m2": -1.97, "asymmetry": 0.53, "Vzz_axis": "at 13° to its shortest bond (to Hf)", "isotope": "75As", "quadrupole_coupling_size_MHz": 14.8, "highest_NQR_line_MHz": 7.75}, "As3": {"Vzz_1e21_V_per_m2": -5.95, "asymmetry": 0.57, "Vzz_axis": "along c", "isotope": "75As", "quadrupole_coupling_size_MHz": 44.7, "highest_NQR_line_MHz": 23.5}}}, "structure": {"cell": {"a": 12.461, "b": 15.364, "c": 3.675}, "sites": [["Hf", "4g", 0.0257, 0.105, 0], ["Hf", "4g", 0.0848, 0.5746, 0], ["Hf", "4g", 0.3124, 0.7063, 0], ["Hf", "4g", 0.3468, 0.4774, 0], ["Hf", "4g", 0.3862, 0.9185, 0], ["Hf", "4g", 0.4009, 0.2428, 0], ["As", "4g", 0.0589, 0.2876, 0], ["As", "4g", 0.1897, 0.8495, 0], ["As", "4g", 0.2556, 0.0871, 0]], "relaxed_in": "r²SCAN", "starting_structure": "a calculated one from the Materials Project"}, "ground_state": {"method": "r²SCAN", "program": "dft", "energy_above_hull_meV_per_atom": 0, "magnetic_order": "none"}, "notes_on_the_results": {"notes": ["By Löwdin's projections, As1's p orbital along the axis of Vzz holds 1.26 electrons, and the two across it 1.27 each on average; As2's p orbital along the axis of Vzz holds 1.30 electrons, and the two across it 1.27 each on average; As3's p orbital along the axis of Vzz holds 1.28 electrons, and the two across it 1.24 each on average. These counts move charge from anions to cations, so they compare only between sites with like neighbours, and to about 0.03 electron. In our tests an imbalance of under 0.2 electron followed the gradient poorly.", "At Hf1, Hf2, Hf3, Hf4, Hf5 and Hf6, a coarser mesh of k-points may change the gradient by up to a quarter, or by 0.04 × 10²¹ V/m² where it is small.", "Where the asymmetry is near 1, Vzz's sign and axis say little."]}, "run_times": {"this_property": ["r²SCAN single point with electric field gradients, 2 runs (36 atoms): 75 s (168 k-points) and 1.7 min (84 k-points) on 16 vCPUs.", "r²SCAN single point (36 atoms, 132 k-points): 5.6 min on 16 vCPUs (Intel Xeon).", "Together these used 2.3 vCPU-hours."]}}